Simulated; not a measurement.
{"formula": "Tl2AgIn3F12", "space_group": "R-3m", "property": "relaxed structure and formation energy", "method": {"name": "r²SCAN", "program": "our DFT code", "known_error": "On oxides and halides in our tests, it missed measured formation enthalpies by 0.07 eV per atom and volumes by 1% on average. Its competing phases and elements may have used any of our builds. Put on one zero, their energies agreed within 0.13 meV per atom in nine of ten, but about one magnetic run in fifty ended in another state."}, "notes": ["A learned potential took the relaxation's first steps, and DFT finished it. No distortion of lower symmetry was looked for, except any that an order of spins or orbitals brings, so the crystal may be unstable against one.", "The values with spin–orbit coupling rest on a further run, with no atom moved. All the others leave it out. In our tests on six compounds, our DFT code and VASP differed by 0.01 eV per atom on average in the coupling's effect on the formation energy.", "The hull is built from a list of measured and predicted phases of these elements, in the same method. Most of those were relaxed by a learned potential and then loosely by DFT, which in a few left the potential's cell as it was.", "In our tests the cohesive energies of 22 transition metals missed by 0.4 eV per atom on average, and a compound carries its elements' errors in proportion.", "Without spin–orbit coupling, which lowers free atoms of Tl, Pb, Bi and Po, the cohesive energy is too high.", "A label such as F1 counts that element's sites, in the structure's order.", "Our list of phases has no other structure of this formula, so none was compared.", "r²SCAN puts Cu's and Ag's filled d levels too high, so such a compound's gap is typically 1 to 2 eV too narrow, and can close.", "With spin–orbit coupling a gap in r²SCAN is usually too narrow, so it needn't be nearer the real one than the gap without."], "values": {"formation_energy_eV_per_atom": -2.426, "energy_above_hull_meV_per_atom": 38, "cohesive_energy_eV_per_atom": 3.8, "band_gap_eV": 3.77, "gap_is_direct": true, "least_direct_gap_eV": 3.77, "density_g_per_cm3": 5.8, "volume_Å3_per_atom": 17.33, "magnetic_order": "none", "formation_energy_with_spin_orbit_eV_per_atom": -2.402, "band_gap_with_spin_orbit_eV": 3.6, "least_direct_gap_with_spin_orbit_eV": 3.6, "dimensions_of_bonding": 3, "is_polar": false, "nearest_neighbours_Å": {"In–F": 2.03, "Tl–F": 2.6, "Ag–F": 2.64}, "neighbours": {"Tl": "3 F at 2.60 Å [TlF₃ trigonal pyramid]", "Ag": "12 F (6 at 2.64 and 6 at 3.14 Å) [distorted AgF₁₂ icosahedron]", "In": "6 F (2 at 2.03 and 4 at 2.09 Å) [InF₆ octahedron]", "F1": "2 In at 2.09 Å (144° apart) and 1 Ag at 3.14 Å", "F2": "1 In at 2.03 Å, 1 Tl at 2.60 Å and 1 Ag at 2.64 Å"}, "shortest_distances_of_other_pairs_Å": {"Ag–In": 3.65, "In–In": 3.98}, "lowest_mixture_of_other_formulas": [{"formula": "TlInF4", "space_group": "C2/c", "share_of_atoms": 0.5, "formation_energy_eV_per_atom": -2.555, "structure_is_by_analogy": true}, {"formula": "TlIn2F7", "space_group": "Cmmm", "share_of_atoms": 0.278, "formation_energy_eV_per_atom": -2.666, "structure_is_from": "Alexandria"}, {"formula": "Ag2InF5", "space_group": "Pnma", "share_of_atoms": 0.222, "formation_energy_eV_per_atom": -2.009, "structure_is_from": "Alexandria"}], "energy_above_that_mixture_meV_per_atom": 38}, "structure": {"cell": {"a": 7.961, "c": 17.052}, "sites": [["Tl", "6c", 0, 0, 0.3759], ["Ag", "3a", 0, 0, 0], ["In", "9d", 0.5, 0, 0.5], ["F", "18h", 0.1265, 0.8735, 0.1534], ["F", "18h", 0.1515, 0.8485, 0.7148]], "relaxed_in": "r²SCAN", "before_relaxation": {"source": "a calculated one from the Alexandria database", "space_group": "R-3m", "cell": {"a": 8.102, "c": 17.821}, "sites": [["Tl", "6c", 0, 0, 0.3677], ["Ag", "3a", 0, 0, 0], ["In", "9d", 0.5, 0, 0.5], ["F", "18h", 0.1267, 0.8733, 0.1569], ["F", "18h", 0.1547, 0.8453, 0.718]]}}, "notes_on_the_results": {"notes": ["Through its 3 F, Tl shares corners with 3 Ag and 3 In. Through its 12 F, Ag shares faces with 6 In, and corners with 6 Tl. Through its 6 F, In shares faces with 2 Ag, and corners with 2 Tl and 4 In (In–F–In 144°).", "The formation energy is relative to hcp Tl, fcc Ag, tetragonal In and F₂ molecules.", "No moments survive from a start with parallel spins.", "The band gap is direct, at the zone-boundary point k = (0.5, 0, 0.5). The conduction bands are as low at a point near k = (0.41, 0, 0.28), to within 0.01 eV. Here k is in the reciprocal axes of the conventional cell."]}, "run_times": {"relaxation_and_ground_state": ["The learned potential PET-MAD, first guess at the structure, which DFT may not use (18 atoms): 17 s on 4 vCPUs (Intel Xeon).", "Our DFT code, r²SCAN single point, 2 runs (18 atoms, 3×3×3 k-mesh): 4 s and 14 s (spin-polarised) on 4 vCPUs.", "Our DFT code, r²SCAN relaxation (18 atoms, 3×3×3 k-mesh, 7 steps): 25 s on 4 vCPUs (Intel Xeon).", "Our DFT code, r²SCAN relaxation (18 atoms, 5×5×5 k-mesh, 2 steps): 9 s on 16 vCPUs (Intel Xeon).", "Our DFT code, r²SCAN single point with band energies, 3 runs (18 atoms, 50 k-points): from 6 s (bands at 50 k-points) to 12 s (bands at 42 k-points) on 16 vCPUs, summing to 28 s.", "Our DFT code, r²SCAN+SOC single point with band energies, 2 runs (18 atoms, 3×3×3 k-mesh): 10 s (bands at 10 k-points) and 10 s (with a search for the band edges over many further k-points) on 16 vCPUs (Intel Xeon).", "Together these used 19 vCPU-minutes."]}}